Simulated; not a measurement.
{"step": "Ni(CO)4* → Ni(CO)3* + CO*", "covered_by": "Ni*, 9 in the cell, or 7.8 a nm²", "face": "NiSi(111)", "about": "Part of a network of reactions for the thermal atomic layer deposition of NiSi on itself. The slab was cut from the crystal at rev-vdW-DF2's lattice (a = 5.156, b = 3.364, c = 5.600 Å), and is 8.2 Å thick, with its lowest 57% of atoms held and Ni and Si outermost. In rev-vdW-DF2 it had the lowest surface energy, by only 1 to 3%, of 39 endings of 9 low-index faces that aren't polar, each in its smallest cell, at chemical potentials midway between those of the film's equilibria with its two neighbouring solids. In rev-vdW-DF2's tests of this slab with Cl, CO and an adatom, a finer k-mesh than the energies' moved an energy of adsorption by up to 0.01 eV (0.8%), a wider cell (where the site was the same) by 0.009 eV (0.7%), and more held layers by 0.03 eV (2.3%), where the percentages are of those energies' mean size.", "method": "Plane-wave PAW DFT in our DFT code. rev-vdW-DF2 made the structures and vibrations, from starts that learned potentials proposed, and r²SCAN+rVV10, optB88-vdW and RPBE are single points on those structures. optB88-vdW is close kin to rev-vdW-DF2, so their agreement shows little. RPBE has no dispersion, so it binds large fragments too weakly, to the slab and to each other. A star marks what is adsorbed. Energies are electronic, with no zero-point energy unless they say so. PET-MAD ran with D3 dispersion. The slab is Ni42Si48, with its lowest 51 atoms held, in a cell of 1.16 nm² by 27.5 Å, with a dipole correction. Its k-mesh is 2×2 shifted for structures and 3×3 shifted for energies, which are extrapolated from a Gaussian smearing of 0.2 eV. Each energy had a search for lower electronic states. rev-vdW-DF2's also tested for a magnet, and the other methods have spin only where it found one. But r²SCAN+rVV10, which favours magnets, was tried with spin on this layer in any case. In a bond or a structure the slab's atoms are marked (s) and the layer's (l), and z is from the slab's highest atom under the layer alone. Atoms count as bonded within 1.22 times the sum of their covalent radii plus 0.1 Å, and hollows of different stacking aren't told apart. Wavenumbers are with the slab held still, so by the reduced mass the stretch of a bond to one of its atoms is too low, by up to about half where that atom is much the lighter. The layer is held still too, so the stretch of a heavy atom's bond to one of its light atoms can be several times too low. The layer serves as the surface. Its atoms stay near their places in the lowest arrangement found in which all touch the slab, and none of the slab's moves by over about 1.8 Å. Each energy is taken against that layer alone. Whatever the equation names is added to the whole layer. Whether such a layer would form, or last at a process's temperature, isn't tested here. Each reactant and product is at its lowest found, in a cell of its own with the whole layer.", "the_layer_alone_in_rev-vdW-DF2": {"copies_by_their_bonds": {"Ni to 1 Ni and 3 Si": 6, "Ni to 2 Ni and 3 Si": 3}, "contacts_of_bonding_length_between_copies": {"Ni–Ni": 9}}, "search": "The learned potential PET-MAD began 18 scans and 40 guesses with the bonds half made, and refined the lowest. DFT tried 3 of its lowest paths, and a lower one may exist. Moves between sites are taken to be faster than the step.", "known_errors": ["Against 15 barriers of small molecules on Ru, Rh, Ir and NiAl, derived from measurements (three are those of functionals that match molecular beams, one of them RPBE), the mean absolute error was 0.41 eV (46% of the mean size) in rev-vdW-DF2, 0.50 (55%) in r²SCAN+rVV10, 0.35 (39%) in optB88-vdW and 0.16 (18%) in RPBE. On average rev-vdW-DF2 put the 7 from the gas 0.56 eV (77%) too low, the 5 splittings on the surface 0.29 eV (31%) too low and the 3 recombinations 0.28 eV (22%) too high. In rev-vdW-DF2, 29 differences between them of over 0.2 eV (0.87 on average) were 58% off, and 86% had the right sign. So rev-vdW-DF2 missed our pass mark (0.2 eV and 25%, with differences under 50% off and 85% right in sign). RPBE met it. Trends between faces are barely tested. No measured case had a halogen, a precursor or a large ligand, or was on Mo or a silicide.", "In all 26 whole reactions that were checked against tabulated enthalpies (of metal halides, carbonyls and RuO₄), all four methods put the way from the gaseous precursor to the film too far uphill, by a mean 1.6 to 1.9 eV a molecule (47% to 57% of the mean size). Their spread doesn't show this error, and how it's shared among the steps is unknown.", "That check is of clean faces. Among spectators only two values were checked, water's binding among O on Ru and CO's barrier to burning among O on Rh (with 0.44 of a layer, against the measured 0.5), and the mean absolute error was 0.18 eV (20% of the mean size) in rev-vdW-DF2, 0.33 (37%) in r²SCAN+rVV10, 0.18 (21%) in optB88-vdW and 0.27 (30%) in RPBE. These are too few for a pass.", "A lower arrangement may exist. A fragment that is no step's reactant has seldom had such a start.", "Of 161 random states and tops on covered faces, a search twice as long from another seed found one lower by over 0.1 eV for 29 (18%), by 1.12 eV at most, and only a higher one for 25. It found one for 1 of the 2 that had none.", "In 14 random cases with no spin in the narrower cells, VASP's r²SCAN+rVV10 gave the saddles' heights over their two ends within 0.008 eV of this program's on average (1.0% of their mean size), and 0.04 eV at worst."], "outcome": "The top is a saddle that was converged on DFT's forces, with a negative curvature along its mode. DFT relaxations from its two sides gave the structures before and after it. Those could stop at 0.05 eV/Å, so either may be a shelf and no true minimum. The saddle's mode hardly changes the reacting Ni–C distance, so it's mainly another motion, such as a turn, a slide or an approach to the slab.", "top_above_the_reactants_eV": {"covered": {"rev-vdW-DF2": 0.05, "r²SCAN+rVV10": 0.05, "optB88-vdW": 0.04, "RPBE": 0.07, "range": "0.03 eV, of values near zero (0.01 eV without RPBE)"}}, "top_above_the_free_molecule_eV": {"covered": {"rev-vdW-DF2": -2.57, "r²SCAN+rVV10": -3.13, "optB88-vdW": -2.54, "RPBE": -1.22, "range": "1.91 eV, 81% of their mean size (0.59 eV without RPBE)", "signs": "agree"}, "clean": {"rev-vdW-DF2": -0.93, "r²SCAN+rVV10": -1.26, "optB88-vdW": -0.82, "RPBE": 0.71}}, "rise_of_the_top_from_the_clean_face_eV": {"rev-vdW-DF2": -1.64, "r²SCAN+rVV10": -1.87, "optB88-vdW": -1.71, "RPBE": -1.93, "range": "0.29 eV, 16% of their mean size (0.23 eV without RPBE)", "signs": "agree"}, "rates": {"about": "By transition-state theory, at kT/h over the highest in free energy of the top and the two sides, with no tunnelling, diffusion or count of equivalent paths. Where two fragments meet, a constant is per site, and is to be multiplied by both coverages. The adsorbate's atoms vibrate harmonically on a rigid slab, with imaginary modes and those under 50 cm⁻¹ raised to that, which understates the entropy of what is loosely bound. They leave out the layer's own vibrations and the entropy of its arrangements. The products apart have no energy here, so no rise to them is counted.", "°C": [200, 300, 400], "forward": {"rev-vdW-DF2_zero_point_change_to_the_top_eV": -0.01, "rev-vdW-DF2_prefactor_over_the_top_at_300_°C_per_s": "1.8e+12", "log10_rate_constant_per_s": {"rev-vdW-DF2": [11.8, 11.9, 12.0], "r²SCAN+rVV10": [11.8, 11.9, 12.0], "optB88-vdW": [11.9, 12.0, 12.0], "RPBE": [11.6, 11.7, 11.8], "range": [0.3, 0.3, 0.2], "range_without_RPBE": [0.1, 0.1, 0.0]}}, "from_the_gas": {"about": "Of an ideal gas that is trapped at every collision, and then either leaves or takes this step, on 15 sites a nm².", "collisions_per_site_and_s_at_10_Pa": [6200.0, 5600.0, 5200.0], "log10_chance_per_collision": {"rev-vdW-DF2": [0.0, 0.0, 0.0], "r²SCAN+rVV10": [0.0, 0.0, 0.0], "optB88-vdW": [0.0, 0.0, 0.0], "RPBE": [0.0, 0.0, 0.0], "range": [0.0, 0.0, 0.0], "range_without_RPBE": [0.0, 0.0, 0.0]}}}, "in_rev-vdW-DF2": {"apart": {"Ni(CO)4*": "Ni to 2 Ni; C to 2 Ni (×2); O to 1 Ni"}, "along_the_path": {"before": {"eV_against_the_top_on_the_structures_mesh": -0.04, "parting_Ni1–C8_Å": 1.95, "bonded": "Ni to 2 Ni; C to 2 Ni (×2); O to 1 Ni (×2)"}, "top": {"eV_against_the_top_on_the_structures_mesh": 0.0, "parting_Ni1–C8_Å": 2.01, "bonded": "Ni to 2 Ni; C to 2 Ni; O to 1 Ni; C to 1 Ni"}, "after": {"eV_against_the_top_on_the_structures_mesh": -0.52, "parting_Ni1–C8_Å": 3.65, "bonded": "Ni to 2 Ni and 1 Si; C to 2 Ni (×2); O to 1 Ni"}}, "at_the_top": {"bonds_to_the_slab_Å": {"Ni1–Ni(l)": [2.48, 2.6], "C2–Ni(l)": [1.86, 2.15], "O3–Ni(l)": [2.19], "C8–Ni(l)": [1.82]}, "own_bonds_Å": {"Ni1–C2": 2.0, "C2–O3": 1.2, "Ni1–C4": 1.82, "C4–O5": 1.15, "Ni1–C6": 1.78, "C6–O7": 1.15, "Ni1–C8": 2.01, "C8–O9": 1.19}, "bader_charge_e": -0.65, "bader_charges_e": {"Ni1": 0.52, "C2": 0.63, "O3": -1.09, "C4": 0.91, "O5": -1.14, "C6": 1.0, "O7": -1.09, "C8": 0.73, "O9": -1.1}, "work_function_eV": {"the_layer_alone": 4.85, "with_it": 5.14}, "wavenumbers_cm-1": "28i 34 54 55 69 76 84 112 147 199 230 265 292 323 335 365 384 397 418 466 472 498 513 1675 1765 1962 2060", "structure_Å": "Ni1 0.00 0.00 2.83; C2 -0.82 1.71 2.18; O3 -1.17 2.68 2.79; C4 1.81 0.15 2.89; O5 2.96 0.20 3.00; C6 -0.68 0.15 4.47; O7 -1.09 0.25 5.54; C8 -0.94 -1.76 2.56; O9 -1.68 -2.44 3.18; Ni(l) -0.87 0.85 0.53; Ni(l) -0.25 -1.52 0.89; Ni(l) -0.59 3.30 0.77"}}, "notes": ["On the clean face, the Ni–C distance is already 2.46 Å in the minimum before the saddle, which is past what counts as a bond."], "doubts": ["Some of these results are doubtful; see the notes after them."], "notes_on_the_results": {"doubts": ["In rev-vdW-DF2 1 of 5 starts of Ni(CO)4* didn't stay as they were. The lowest of those became Ni(CO)3* + CO*, 0.48 eV below the given state, which may be short-lived.", "On PET-MAD 35 of 112 starts of Ni(CO)4* broke up, so it may split as it lands. Its state is only the lowest that stayed whole."]}, "run_times": ["a search for a fragment's layers with the learned potential PET-MAD (117 atoms): 2,787 s on 16 vCPUs (AMD EPYC).", "anneals by molecular dynamics, and relaxations with a learned potential, and not DFT (99 atoms): 106 s on one shared H100.", "relaxations with a learned potential, and not DFT (99 atoms): 1 s on one shared H100.", "rev-vdW-DF2 relaxation of a slab in our DFT code, 4 runs (99 atoms): 80 to 168 s each on 16 vCPUs (AMD EPYC).", "rev-vdW-DF2 single point on a slab in our DFT code, with a search for lower electronic states, 4 runs (99 to 108 atoms): 62 to 520 s each on 16 vCPUs (AMD EPYC, Intel Xeon).", "a search for a fragment's poses with the learned potential PET-MAD (108 atoms): 1,964 s on 16 vCPUs (AMD EPYC).", "a search for a step's saddles with the learned potential PET-MAD (108 atoms): 2,259 s on 16 vCPUs (Intel Xeon).", "rev-vdW-DF2 search for a saddle and its ends in our DFT code, with the learned potential PET-MAD choosing the steps (108 atoms): 2,971 s on 16 vCPUs (AMD EPYC).", "r²SCAN+rVV10 single point on a slab in our DFT code, with a search for lower electronic states, 3 runs (99 to 108 atoms): 157 to 416 s each on 16 vCPUs (AMD EPYC).", "optB88-vdW single point on a slab in our DFT code, with a search for lower electronic states, 2 runs (99 to 108 atoms): 49 to 54 s each on 16 vCPUs (AMD EPYC).", "RPBE single point on a slab in our DFT code, with a search for lower electronic states, 2 runs (99 to 108 atoms): 40 to 138 s each on 16 vCPUs (AMD EPYC, Intel Xeon).", "r²SCAN+rVV10 single point on a slab in our DFT code, with a search for lower electronic states (108 atoms): 436 s on 32 vCPUs (AMD EPYC).", "rev-vdW-DF2 force constants of an adsorbate by finite differences in our DFT code, 2 runs (108 atoms): 1,007 to 1,104 s each on 16 vCPUs (Intel Xeon)."]}